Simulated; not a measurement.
{"formula": "BaTm2CuO5", "space_group": "Pnma", "property": "relaxed structure and formation energy", "method": {"name": "r²SCAN", "program": "our DFT code", "known_error": "On compounds of trivalent lanthanides with 4f in the core in our tests, it missed measured volumes by 1.5% and five formation enthalpies by 0.1 eV per atom on average. Its competing phases and elements may have used any of our builds. Put on one zero, their energies agreed within 0.13 meV per atom in nine of ten, but about one magnetic run in fifty ended in another state."}, "notes": ["A learned potential took the relaxation's first steps, and DFT finished it. No distortion of lower symmetry was looked for, except any that an order of spins or orbitals brings, so the crystal may be unstable against one.", "The hull is built from a list of measured and predicted phases of these elements, in the same method. Most of those were relaxed by a learned potential and then loosely by DFT, which in a few left the potential's cell as it was.", "A label such as Tm1 counts that element's sites, in the structure's order.", "The formation energy is relative to bcc Ba, hcp Tm (taken without spin, though weak 5d moments would lower that metal by about 25 meV per atom in r²SCAN with 4f frozen), fcc Cu and O₂ molecules.", "Our list of phases has no other structure of this formula, so none was compared.", "Tm is calculated as trivalent, with its 4f electrons held in the core, so their moment and levels are left out. Its PAW file is pslibrary's, regenerated with an added f projector that was set by agreement with VASP.", "Its gap is called direct or indirect in the zone of the magnetic cell, which is twice as large as the crystal's primitive cell and folds its bands.", "r²SCAN can choose the wrong magnetic order, or give one to a crystal that really has none."], "caution": "Some of these results are doubtful; see the notes after them.", "structure": {"cell": {"a": 12.007, "b": 5.594, "c": 7.043}, "sites": [["Ba", "4c", 0.0955, 0.25, 0.0704], ["Tm", "4c", 0.2122, 0.25, 0.6162], ["Tm", "4c", 0.4259, 0.25, 0.898], ["Cu", "4c", 0.3393, 0.25, 0.2844], ["O", "4c", 0.3984, 0.25, 0.5855], ["O", "8d", 0.0677, 0.5046, 0.6624], ["O", "8d", 0.2276, 0.0029, 0.3585]], "relaxed_in": "r²SCAN", "before_relaxation": {"source": "a calculated one from the Materials Project", "space_group": "Pnma", "cell": {"a": 12.129, "b": 5.649, "c": 7.139}, "sites": [["Ba", "4c", 0.0961, 0.25, 0.0691], ["Tm", "4c", 0.213, 0.25, 0.6134], ["Tm", "4c", 0.4261, 0.25, 0.8972], ["Cu", "4c", 0.3392, 0.25, 0.2818], ["O", "4c", 0.3989, 0.25, 0.5869], ["O", "8d", 0.0682, 0.5034, 0.6592], ["O", "8d", 0.2277, 0.0021, 0.3574]]}}, "values": {"formation_energy_eV_per_atom": -3.068, "energy_above_hull_meV_per_atom": 0, "band_gap_eV": 1.59, "gap_is_direct": true, "least_direct_gap_eV": 1.59, "density_g_per_cm3": 8.69, "volume_Å3_per_atom": 13.14, "magnetic_order_without_4f_moments": "antiferromagnetic", "kind_of_order_is_decided_in_this_method": true, "net_moment_without_4f_moments_μB_per_formula_unit": 0.0, "dimensions_of_bonding": 3, "is_polar": false, "nearest_neighbours_Å": {"Cu–O": 1.97, "Tm–O": 2.23, "Ba–O": 2.61}, "neighbours": {"Ba": "11 O at 2.61 to 3.22 Å", "Tm1": "7 O at 2.25 to 2.33 Å", "Tm2": "7 O at 2.23 to 2.34 Å and 1 Cu at 2.91 Å", "Cu": "5 O (2 at 1.97, 2 at 1.99 and 1 at 2.24 Å) and 2 Tm at 2.79 and 2.91 Å [CuO₅ square pyramid]", "O1": "2 Tm at 2.23 and 2.25 Å, 1 Cu at 2.24 Å and 3 Ba (1 at 2.61 and 2 at 2.80 Å)", "O2 and O3": "1 Cu at 1.97 to 1.99 Å, 3 Tm at 2.26 to 2.34 Å and 2 Ba at 2.92 to 3.22 Å"}, "shortest_distances_of_other_pairs_Å": {"Ba–Cu": 3.24, "Tm–Tm": 3.24, "Ba–Tm": 3.49, "Ba–Ba": 3.75}, "lowest_mixture_of_other_formulas": [{"formula": "Tm2O3", "space_group": "Ia-3", "share_of_atoms": 0.463, "formation_energy_eV_per_atom": -4.015, "structure_is_from": "the Materials Project"}, {"formula": "Ba4TmCu3O9", "space_group": "Pm-3n", "share_of_atoms": 0.315, "formation_energy_eV_per_atom": -2.301, "structure_is_by_analogy": true}, {"formula": "Ba2TmCu3O6", "space_group": "P4/mmm", "share_of_atoms": 0.222, "formation_energy_eV_per_atom": -2.153, "structure_is_by_analogy": true}], "energy_above_that_mixture_meV_per_atom": -7}, "measured": ["Measured: volume 13.39 Å³/atom (diffraction).", "Measured: volume 13.28 Å³/atom (diffraction)."], "notes_on_the_results": {"notes": ["Through its 11 O, Ba shares faces with 2 Ba, 6 Tm and 3 Cu, edges with 3 Tm and 1 Cu, and corners with 6 Ba and 5 Tm. Through its 7 O, Tm1 shares faces with 3 Ba, 1 Tm and 1 Cu, edges with 1 Ba, 3 Tm and 2 Cu, and corners with 3 Ba and 4 Tm. Through its 7 O, Tm2 shares faces with 3 Ba and 1 Tm, edges with 2 Ba, 5 Tm and 1 Cu, and corners with 2 Ba and 5 Cu. Through its 5 O, Cu shares faces with 3 Ba and 1 Tm, edges with 1 Ba and 3 Tm, and corners with 5 Tm.", "The relaxed crystal is itself among the listed phases, one from the Materials Project, and the Materials Project or the COD lists a sample in its space group.", "Holding 4f in the core leaves false steps in formation energy from one lanthanide to the next. In our tests against measurement, and relative to La₂O₃, the sesquioxides in plain r²SCAN are bound too weakly by 0.4 eV for each Pr, 0.25 for Nd and 0.1 for Sm, and too strongly by up to 0.1 for Tb to Er and 0.2 for Tm. Gd's and Lu's, with 4f in the valence, are 0.15 and 0.2 too weak on that scale. The steps are smaller in alloys. The energy above the hull mostly cancels these steps. r²SCAN binds monovalent Cu in oxides too weakly against divalent Cu and the metal, by about 0.1 eV for each Cu atom in our test against measurement. So it makes Cu₂O unstable against CuO and Cu, though the real one is stable. A frozen 4f shell overstates the lanthanides' contraction. In our r²SCAN tests against measured cells, insulators' volumes were typically 2% too large with Pr or Nd and 1 to 2% too small with Dy to Tm, against 0.5% too large with Y, La or Lu. Tm's empty 4f level may really lie below the conduction band, and narrow the gap.", "Without a U, the gap in r²SCAN of a compound with moments on an open d shell can be several times too narrow."]}, "run_times": {"relaxation_and_ground_state": ["The learned potential PET-OMat, first guess at the structure, which DFT may not use (36 atoms): 10 s on 4 vCPUs (AMD EPYC).", "Our DFT code, r²SCAN single point, 4 runs (spin-polarised): from 24 s (36 atoms, 80 k-points) to 2.1 min (72 atoms, 48 k-points) on 16 vCPUs, summing to 4.2 min.", "Our DFT code, r²SCAN relaxation (36 atoms, 48 k-points, spin-polarised, 5 steps): 39 s on 16 vCPUs (Intel Xeon).", "Our DFT code, r²SCAN single point (36 atoms, 48 k-points, light settings): 37 s on 4 vCPUs (AMD EPYC).", "Our DFT code, r²SCAN single point, 16 runs (spin-polarised, light settings): from 18 s (36 atoms, 48 k-points) to 78 s (72 atoms, 36 k-points) on 16 vCPUs (AMD EPYC), summing to 10 min.", "Our DFT code, r²SCAN single point with band energies, 3 runs (72 atoms, 48 k-points, spin-polarised): from 1.8 min (bands at 38 k-points) to 8.9 min (bands at 33 k-points) on 16 vCPUs, summing to 14 min.", "Together these used 7.7 vCPU-hours."]}}